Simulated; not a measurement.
{"formula": "CaGe(PO4)2", "space_group": "C2/c", "property": "effective masses", "method": {"name": "r²SCAN without spin–orbit coupling or phonons, as the bare bands' conductivity masses, averaged over each edge's carriers at 300 K", "program": "The DFT code and BoltzTraP2 26.3.1", "known_error": "In our tests against HSE06 with spin–orbit coupling, r²SCAN's mean masses were 8% off for the electrons of 12 semiconductors and 13% off for the holes of nine, which were mostly too light."}, "notes": ["A carrier's mass is the harmonic mean over directions.", "The distance to the next band is the least at one k-point, among the states within 0.1 eV of the edge.", "Coordinates of k are in the reciprocal axes of the conventional cell.", "The remaining notes are on the crystal's structure and ground state.", "The gap in r²SCAN is typically 20 to 30% too narrow, by our tests."], "structure": {"cell": {"a": 15.698, "b": 5.083, "c": 7.779, "beta": 116.88}, "sites": [["Ca", "4e", 0, 0.6704, 0.25], ["Ge", "4c", 0.25, 0.25, 0], ["P", "8f", 0.1423, 0.2366, 0.256], ["O", "8f", 0.0444, 0.2775, 0.0924], ["O", "8f", 0.1433, 0.0293, 0.858], ["O", "8f", 0.161, 0.4663, 0.4025], ["O", "8f", 0.2259, 0.2292, 0.2069]], "relaxed_in": "r²SCAN", "starting_structure": "a measured one from the Crystallography Open Database"}, "values": {"electron_mass_mₑ": 0.73, "electron_masses_by_direction_mₑ": {"along b": 0.51, "at 31° from the normal to the bc plane": 0.88, "at 31° from c": 0.96}, "electron_density_of_states_mass_mₑ": 0.72, "effective_density_of_conduction_states_at_300_K_per_cm3": 1.5e+19, "conduction_bottom_at": "Γ", "distance_to_the_next_conduction_band_eV": 0.22, "hole_mass_mₑ": 2.1, "hole_masses_by_direction_mₑ": {"at 25° from the normal to the ab plane": 1.4, "along b": 1.8, "at 25° from a": 7.6}, "hole_density_of_states_mass_mₑ": 2.5, "effective_density_of_valence_states_at_300_K_per_cm3": 9.9e+19, "valence_top_at": "zone-boundary point k = (1, 0, 0)", "distance_to_the_next_valence_band_eV": 0.03}, "ground_state": {"method": "r²SCAN", "program": "dft", "energy_above_hull_meV_per_atom": 0, "magnetic_order": "none"}, "run_times": {"this_property": ["r²SCAN single point with band energies, 5 runs (24 atoms, 36 k-points): from 6 s (bands at 59 k-points) to 50 s (bands at 320 k-points) on 16 vCPUs (AMD EPYC), summing to 2.2 min.", "BoltzTraP2, band interpolation and Boltzmann transport (24 atoms, 6 bands, 483 irreducible k-points): 4 s on 4 vCPUs (AMD EPYC).", "Together these used 36 vCPU-minutes."]}}